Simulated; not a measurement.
{"formula": "CsPaS3", "space_group": "Pm-3m", "property": "orbital make-up of the electronic states", "method": {"name": "r²SCAN+rVV10, with Löwdin's projections of the states", "program": "our DFT code", "known_error": "In our tests on 61 crystals, our DFT code and VASP agreed within 0.05 eV on a centre and 1 point on a share nine times in ten, but another choice of orbitals often changes a share by 10 to 60% of itself, and typically moves a centre by 0.1 eV, or by 0.3 for an early metal's d and 0.7 for a metal's p."}, "notes": ["Our DFT code projects the states on free atoms' orbitals, made orthogonal by Löwdin's method, and our own script averages over energy, so counts and shares are approximate.", "A shell's centre is the mean energy of the middle 80% of its filled states, over all its element's atoms, and its marks are the means around their 10% and 90% points. Its count includes its share of the bonds, so a formally empty shell has one too.", "Energies are from the valence-band top, and states are counted down to −12 eV, or −17 for Cs 5p, Pa 6d and S 3p. A shell may have gaps between its marks, so its centre is a mean and needn't be a level. Weight in a distant band can pull a mark far out, and the centre too.", "In reality the 5f states of Pa are much changed by spin–orbit coupling and by correlation, which are left out, so their figures are only a rough guide.", "The shares of the highest filled and the lowest empty state are means over any states that are degenerate with them. Those within 0.3 eV can differ, since a flatter band nearby can outweigh that state.", "The rest of the states lies in shells that aren't named, such as most elements' outer s, or in no orbital, as between the atoms. Most metals' empty p shells aren't projected on, so their neighbours' counts and shares take in part of that weight.", "The empty d shell of Cs isn't projected on, so the other atoms' shares take in part of that weight.", "The d shell of Pa is wide enough to take in part of the neighbours' states, so its weight in the filled states can be too high.", "These states are calculated without spin–orbit coupling, which would split Cs 5p.", "The remaining notes are on the crystal's structure and ground state.", "Few compounds of Pa have been made, so a missing competing phase is likelier than usual.", "The gap in r²SCAN+rVV10 is typically 20 to 30% too narrow, by our tests.", "With spin–orbit coupling a gap in r²SCAN+rVV10 is usually too narrow, so it needn't be nearer the real one than the gap without."], "values": {"filled_shells": {"Cs 5p": {"electrons_per_atom": 6.0, "centre_eV": -7.27, "lower_mark_eV": -7.4, "upper_mark_eV": -6.8}, "Pa 6d": {"electrons_per_atom": 2.8, "centre_eV": null, "lower_mark_eV": null, "upper_mark_eV": -1.9}, "Pa 5f": {"electrons_per_atom": 1.7, "centre_eV": -1.53, "lower_mark_eV": -3.5, "upper_mark_eV": -0.8}, "S 3p": {"electrons_per_atom": 4.5, "centre_eV": -1.89, "lower_mark_eV": -3.4, "upper_mark_eV": -0.7}}, "shares_within_0.3_eV_of_the_valence_band_top_percent": {"S 3p": 94, "Pa 5f": 5, "the rest": 1}, "shares_within_0.3_eV_of_the_conduction_band_bottom_percent": {"Pa 5f": 93, "Pa 6d": 4, "S 3p": 1, "the rest": 2}, "shares_of_the_highest_filled_state_percent": {"S 3p": 100}, "shares_of_the_lowest_empty_state_percent": {"Pa 5f": 92, "the rest": 8}}, "structure": {"cell": {"a": 5.267}, "sites": [["Cs", "1a", 0, 0, 0], ["Pa", "1b", 0.5, 0.5, 0.5], ["S", "3c", 0, 0.5, 0.5]], "relaxed_in": "r²SCAN+rVV10", "starting_structure": "a calculated one from the Alexandria database"}, "ground_state": {"method": "r²SCAN+rVV10", "program": "our DFT code", "energy_above_hull_meV_per_atom": 0, "magnetic_order": "none"}, "notes_on_the_results": {"notes": ["Part of Pa 6d lies far down, among the s bands, which pull its lower mark down to −11.8 eV, and can pull its centre too, which comes out at −4.37 eV, so neither is given as a value.", "The highest energy at which Cs 5p holds most of the states is −7.16 eV, and the next band begins 3.20 eV above that."]}, "run_times": {"this_property": ["Our DFT code, r²SCAN+rVV10 single point with density of states (5 atoms, 5×5×5 k-mesh, 11×11×11 k-mesh for the density of states): 7 s on 4 vCPUs (AMD EPYC)."]}}